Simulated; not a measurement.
{"material": "amorphous Zr₈₄La₁₆ oxide", "family": "amorphous high-κ oxides", "design": {"base": "Zr", "second": "La", "second_percent": 16, "third": null, "third_percent": 0, "fourth": null, "fourth_percent": 0, "nitrogen": 0}, "nominal_atomic_percent": {"La": 5.48, "O": 65.75, "Zr": 28.77}, "method": "One cell of this glass, which learned potentials quenched from the melt and DFT then relaxed. One cell's values scatter about the glass's. Springs kept the hot anions from pairing. So fast a quench leaves more disorder than a real glass has, and the composition may really crystallise or unmix. VASP then calculated the cells in r²SCAN+rVV10 at one k-point, without spin. A cell counts as relaxed if no force is over 0.15 eV/Å. A learned potential proposes how the ions follow a strain or a field, and directions in which it slides are pinned. That can leave one cell's modulus a fifth too high. The moduli are Voigt's averages, an upper bound. Neighbours are counted within 1.32 times the cation's usual distance to its three nearest anions, and their means are over the cations. The mean bond length averages each kind of bond's median. The formation energy is from the elements' crystals and molecules, whose runs had their own cutoff and k-meshes, with no correction. The electrons' responses are plain r²SCAN's. The spectrum is of independent electrons on a finer mesh, with the empty bands raised by HSE06's shift. Tauc's line is fitted where α is 30,000 to 200,000 per cm, and no gap is given where it ends well below the cells' lowest transitions. The index is at 633 nm, from ε∞ in a finite field, with that spectrum's dispersion.", "check_against_measurements": {"summary": "Against measurements on dense films and bulk glasses of oxides and oxynitrides, this method's mean error, and its root-mean-square error in a change, were: density 1% low and 5% (45 cases); Young's modulus 18% low and 21% (29 cases); index 1% high and 3% (34 cases); dielectric constant κ 3% low and 37% (76 cases); Tauc gap 13% low and 23% (31 cases, and 1 with no value). Over amorphous materials of all sorts, they were 1% high and 2% for 50 bond lengths, and 1% high and 13% for 53 coordination numbers. No formation energy or thermal conductivity was compared.", "properties": {"density": {"bar": "met", "least_change_taken_as_resolved": "12%"}, "Young's modulus": {"bar": "missed, with an error in a change of 21% (23% among films), against a bar of 11% and 64% for predicting no change", "least_change_taken_as_resolved": "26%"}, "refractive index": {"bar": "missed, with an error in a change of 4.1% among films, against a bar of 3.5% and 19% for predicting no change", "least_change_taken_as_resolved": "7%"}, "dielectric constant κ": {"bar": "missed, with an error in a change of 37% (45% among films), against a bar of 15% and 90% for predicting no change", "least_change_taken_as_resolved": "57%"}, "Tauc gap": {"bar": "missed, with an error in a change of 23%, against a bar of 9% and 39% for predicting no change", "least_change_taken_as_resolved": "26%"}, "mean bond length": {"bar": "missed, with an error in a change of 2.7% among films, against a bar of 2% and 22% for predicting no change", "least_change_taken_as_resolved": "4%"}, "mean coordination number": {"bar": "missed, with an error in a change of 13% (15% among films), against a bar of 10% and 69% for predicting no change", "least_change_taken_as_resolved": "17%"}}}, "known_limit": "In the comparison with measurements, five of nine films with much La or Zr had a calculated κ of 1.6 to 1.8 times the measured one, though two of LaLuO₃ had a third too little. So a rise in κ that comes from adding either may not be real.", "atoms_in_the_cell": {"La": 6, "O": 67, "Zr": 29}, "density_g_per_cm3": 5.583, "youngs_modulus_gpa": 133.024, "mean_coordination": 6.6, "mean_bond_length_angstrom": 2.2, "formation_energy_ev_per_atom": -3.701, "static_dielectric_constant": 22.656, "refractive_index": 2.15, "tauc_gap_ev": 5.196, "bulk_modulus_gpa": 132.003, "shear_modulus_gpa": 49.932, "electronic_dielectric_constant": 4.472, "hse06_gap_between_levels_at_gamma_ev": 5.167, "failures": [], "structure_from_the_learned_potential": {"cubic_cell_side_angstrom": 11.087, "positions_angstrom": {"La": [[7.742, 9.524, 5.695], [0.747, 4.092, 9.682], [4.0, 4.231, 7.541], [7.235, 6.417, 2.821], [9.896, 1.121, 4.368], [2.609, 7.447, 9.075]], "O": [[8.351, 0.356, 2.376], [3.032, 5.053, 9.657], [0.178, 10.736, 2.713], [5.922, 7.904, 5.648], [3.514, 6.475, 4.13], [6.369, 5.269, 6.901], [0.162, 5.03, 4.059], [0.429, 6.354, 9.77], [7.474, 9.572, 0.626], [3.325, 9.704, 9.634], [7.879, 6.773, 8.467], [1.322, 0.164, 10.528], [5.893, 3.108, 8.284], [8.544, 5.269, 4.907], [2.826, 3.866, 5.419], [9.251, 0.295, 6.528], [0.051, 2.386, 2.778], [2.352, 0.541, 1.767], [1.46, 2.803, 0.559], [4.309, 3.132, 0.019], [2.613, 3.835, 2.673], [3.808, 6.476, 6.963], [2.984, 1.309, 4.188], [6.04, 0.311, 3.704], [3.954, 9.954, 4.598], [8.549, 3.518, 7.09], [10.931, 5.55, 7.261], [6.659, 4.131, 10.581], [6.91, 6.618, 0.445], [3.16, 0.818, 6.809], [9.852, 9.689, 4.533], [6.211, 8.716, 8.968], [7.817, 3.929, 2.087], [4.64, 5.407, 1.907], [4.992, 2.73, 2.716], [3.805, 7.211, 0.102], [0.474, 8.409, 8.196], [0.734, 10.785, 7.925], [10.077, 10.469, 0.518], [6.911, 1.736, 0.702], [6.484, 0.178, 9.698], [9.675, 7.683, 1.853], [1.687, 8.806, 5.318], [7.944, 2.418, 4.428], [11.075, 2.01, 8.907], [10.388, 4.881, 0.868], [6.028, 5.053, 4.195], [10.955, 2.698, 5.893], [1.125, 8.643, 11.002], [0.872, 0.244, 5.266], [8.088, 2.256, 9.542], [2.544, 8.996, 2.311], [7.654, 8.87, 3.355], [2.06, 2.865, 7.845], [4.054, 1.107, 9.316], [5.488, 5.897, 9.14], [9.19, 4.782, 9.617], [5.261, 2.815, 5.399], [5.252, 8.105, 2.511], [5.879, 10.964, 6.736], [9.594, 8.126, 10.117], [4.674, 10.61, 1.028], [9.269, 10.929, 9.222], [1.503, 6.218, 1.634], [4.157, 8.803, 7.395], [9.496, 8.362, 6.815], [9.675, 1.987, 0.443]], "Zr": [[2.829, 10.0, 0.492], [9.994, 6.98, 8.314], [10.243, 4.602, 5.685], [9.378, 1.653, 8.026], [7.368, 4.612, 8.658], [7.525, 7.977, 10.344], [0.644, 4.292, 2.334], [0.084, 9.574, 6.323], [3.435, 7.101, 2.127], [6.937, 2.103, 2.703], [5.761, 7.203, 7.544], [3.322, 2.349, 1.568], [1.866, 2.143, 5.784], [11.075, 7.01, 0.563], [5.81, 2.105, 10.0], [4.762, 5.284, 10.934], [8.612, 3.709, 0.262], [0.273, 1.068, 1.169], [4.186, 4.356, 3.936], [2.091, 10.519, 3.783], [4.996, 10.39, 8.548], [9.432, 9.576, 2.481], [6.087, 9.856, 2.253], [3.74, 8.07, 5.46], [10.979, 9.854, 9.705], [7.092, 3.939, 5.536], [8.287, 0.383, 10.97], [2.081, 1.013, 8.679], [4.771, 0.758, 5.299]]}}, "structure_relaxed_by_dft": {"cubic_cell_side_angstrom": 11.062, "positions_angstrom": {"La": [[7.715, 9.506, 5.671], [0.776, 4.086, 9.66], [3.993, 4.214, 7.524], [7.207, 6.412, 2.84], [9.869, 1.109, 4.352], [2.594, 7.436, 9.041]], "O": [[8.351, 0.382, 2.383], [3.018, 5.053, 9.633], [0.173, 10.696, 2.699], [5.91, 7.879, 5.621], [3.491, 6.439, 4.125], [6.356, 5.286, 6.871], [0.171, 4.98, 4.062], [0.432, 6.349, 9.739], [7.46, 9.566, 0.644], [3.278, 9.729, 9.569], [7.839, 6.788, 8.454], [1.318, 0.158, 10.517], [5.925, 3.099, 8.218], [8.511, 5.264, 4.895], [2.786, 3.853, 5.417], [9.277, 0.244, 6.526], [0.088, 2.361, 2.798], [2.356, 0.518, 1.772], [1.47, 2.786, 0.553], [4.325, 3.144, 0.006], [2.62, 3.801, 2.658], [3.786, 6.465, 6.938], [2.975, 1.307, 4.187], [6.035, 0.312, 3.696], [3.952, 9.934, 4.572], [8.536, 3.537, 7.077], [10.901, 5.531, 7.247], [6.655, 4.132, 10.545], [6.864, 6.601, 0.44], [3.167, 0.798, 6.803], [9.83, 9.656, 4.511], [6.168, 8.701, 8.969], [7.818, 3.925, 2.074], [4.625, 5.385, 1.905], [4.984, 2.7, 2.714], [3.792, 7.222, 0.103], [0.456, 8.395, 8.173], [0.737, 10.769, 7.911], [10.053, 10.44, 0.515], [6.882, 1.737, 0.688], [6.501, 0.186, 9.653], [9.632, 7.653, 1.836], [1.678, 8.795, 5.3], [7.922, 2.416, 4.435], [11.055, 2.0, 8.934], [10.379, 4.866, 0.857], [6.012, 5.017, 4.177], [10.89, 2.658, 5.961], [1.128, 8.614, 10.983], [0.875, 0.247, 5.251], [8.104, 2.278, 9.52], [2.534, 8.96, 2.314], [7.627, 8.859, 3.341], [2.054, 2.842, 7.832], [4.071, 1.126, 9.303], [5.457, 5.873, 9.098], [9.181, 4.828, 9.582], [5.212, 2.826, 5.405], [5.225, 8.078, 2.531], [5.878, 10.934, 6.711], [9.567, 8.106, 10.101], [4.665, 10.578, 0.999], [9.262, 10.917, 9.194], [1.495, 6.195, 1.649], [4.154, 8.782, 7.371], [9.453, 8.327, 6.796], [9.652, 1.993, 0.465]], "Zr": [[2.815, 9.953, 0.484], [9.956, 6.954, 8.301], [10.2, 4.582, 5.684], [9.397, 1.663, 7.978], [7.354, 4.631, 8.631], [7.497, 7.978, 10.334], [0.663, 4.268, 2.331], [0.052, 9.562, 6.305], [3.416, 7.073, 2.124], [6.942, 2.1, 2.685], [5.736, 7.199, 7.523], [3.339, 2.323, 1.538], [1.841, 2.129, 5.796], [11.045, 6.978, 0.564], [5.824, 2.113, 9.95], [4.769, 5.277, 10.912], [8.61, 3.723, 0.244], [0.27, 1.061, 1.168], [4.162, 4.325, 3.937], [2.082, 10.493, 3.766], [4.991, 10.379, 8.518], [9.402, 9.551, 2.458], [6.047, 9.832, 2.266], [3.708, 8.043, 5.441], [10.945, 9.829, 9.686], [7.054, 3.923, 5.539], [8.272, 0.399, 10.933], [2.093, 0.987, 8.682], [4.75, 0.755, 5.277]]}}, "run_times": ["melt and quench on the learned potential PET-MAD-S 1.6 (with VASP's single points, to correct its pressure), 6 runs (97 to 102 atoms): 4,943 to 9,988 s each on 4 vCPUs (AMD EPYC, Intel Xeon).", "r²SCAN+rVV10 relaxation in VASP, 6 runs (97 to 102 atoms): 431 to 1,750 s each on 16 vCPUs (AMD EPYC).", "r²SCAN response to a field in VASP, 4 runs (97 to 102 atoms): 2,412 to 4,859 s each on 16 vCPUs (AMD EPYC, Intel Xeon).", "r²SCAN+rVV10 force constants in VASP, 4 runs (97 to 102 atoms): 529 to 1,660 s each on 16 vCPUs (AMD EPYC, Intel Xeon).", "r²SCAN+rVV10 elastic constants in VASP, 6 runs (97 to 102 atoms): 926 to 1,815 s each on 16 vCPUs (AMD EPYC).", "HSE06 levels in VASP, 4 runs (97 to 102 atoms): 230 to 502 s each on 16 vCPUs (AMD EPYC).", "r²SCAN optical spectrum in VASP, 4 runs (97 to 102 atoms): 1,069 to 1,736 s each on 16 vCPUs (AMD EPYC).", "r²SCAN response to a field in VASP (again, by damped steps, as the Born charges had missed their sum rule) (97 atoms): 3,254 s on 16 vCPUs (AMD EPYC)."]}